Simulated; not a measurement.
{"formula": "Ra3P6O6N8", "space_group": "P-3", "property": "spin–orbit splittings at the band edges", "method": {"name": "r²SCAN with spin–orbit coupling", "program": "dft", "known_error": "In our tests on 11 semiconductors with no atom heavier than tellurium, r²SCAN's split-off energies were typically 5% under the measured ones (in Carrier and Wei, arXiv:cond-mat/0403409), while its gaps are usually too narrow, and its spin splittings have had only one test against measurement (Sakano et al., arXiv:1205.3005)."}, "notes": ["The bands, and so the gap, were made self-consistent with spin–orbit coupling, with no atom moved.", "The crystal has an inversion, which with time reversal keeps every level twofold, so no band's spins are split.", "Coordinates of k are in the reciprocal axes of the conventional cell.", "The remaining notes are on the crystal's structure and ground state.", "Nearly all the compounds of Ra from which the hull is built are copies of like elements' compounds, so a missing competing phase is likelier than usual.", "The gap in r²SCAN is typically 20 to 30% too narrow, by our tests."], "values": {"r²SCAN_gap_without_the_coupling_eV": 5.04, "r²SCAN_gap_with_the_coupling_eV": 5.04, "valence_top_at": "near k = (0, 0, 0.29)", "conduction_bottom_at": "Γ", "valence_spin_splitting_meV": 0, "valence_spin_splitting_coefficient_α_eV_Å": 0, "conduction_spin_splitting_meV": 0, "conduction_spin_splitting_coefficient_α_eV_Å": 0}, "structure": {"cell": {"a": 7.469, "c": 6.521}, "sites": [["Ra", "1a", 0, 0, 0], ["Ra", "2d", "1/3", "2/3", 0.1142], ["P", "6g", 0.1771, 0.4012, 0.5989], ["O", "6g", 0.0802, 0.3697, 0.8119], ["N", "2d", "1/3", "2/3", 0.5689], ["N", "6g", 0.0213, 0.328, 0.4064]], "relaxed_in": "r²SCAN", "starting_structure": "a guess, made by putting other elements into another crystal's structure, with its cell estimated from like compounds, by learned potentials and a fit to DFT's volumes"}, "ground_state": {"method": "r²SCAN", "program": "dft", "energy_above_hull_meV_per_atom": 0, "magnetic_order": "none"}, "notes_on_the_results": {"notes": ["Without the coupling, neither edge is a threefold level that lies clear of the other bands, so no split-off energy is given."]}, "run_times": {"this_property": ["r²SCAN+SOC single point with band energies (23 atoms, 36 k-points, with a search for the band edges over many further k-points): 4.2 min on 16 vCPUs (Intel Xeon)."]}}